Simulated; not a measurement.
{"formula": "LaHgTc2O8", "space_group": "P-3m1", "property": "a calculation that gave no result", "of": {"calculation": "magnetocrystalline anisotropy", "settings": {"functional": "r2SCAN", "self-consistent": false}}, "method": {"name": "magnetocrystalline anisotropy, for the crystal as relaxed in r²SCAN+rVV10", "program": "dft"}, "notes": ["The remaining notes are on the crystal's structure and ground state.", "Without a U, r²SCAN+rVV10 can turn an insulating oxide or halide with moments into a metal.", "r²SCAN+rVV10 can give a metal moments that are too large, or that the real one lacks, and can choose the wrong order."], "caution": "The crystal's structure or ground state is in some doubt; see the notes after the results.", "structure": {"cell": {"a": 6.416, "c": 7.077}, "sites": [["La", "1a", 0, 0, 0], ["Hg", "1b", 0, 0, 0.5], ["Tc", "2d", "1/3", "2/3", 0.2578], ["O", "2d", "1/3", "2/3", 0.4974], ["O", "6i", 0.1858, 0.8142, 0.1722]], "relaxed_in": "r²SCAN+rVV10", "starting_structure": "a calculated one from the Alexandria database"}, "ground_state": {"method": "r²SCAN+rVV10", "program": "dft", "energy_above_hull_meV_per_atom": 138, "magnetic_order": "ferromagnetic"}, "notes_on_the_results": {"notes": ["The anisotropy is not settled, since the spins' response to spin–orbit coupling could not be solved.", "The remaining notes are on the crystal's structure and ground state.", "The crystal's strongest bonds, judged by their lengths, formed layers before its relaxation, and now form a three-dimensional network.", "The Tc ions lie on a symmetry axis and, by a rough count from the net moment, may have their d level partly filled. Uniform strains that split it led to no clearly lower state, but no run started from a Jahn–Teller distortion that alternates from ion to ion. So r²SCAN+rVV10 could have missed a gap that needs such a distortion, or an order of the orbitals or charges.", "The ground state's Fermi level lies about 0.4 eV above a gap of about 1.6 eV, with 1 electron between them for every 12 atoms."]}, "run_times": {"this_calculation": ["r²SCAN single point with force-theorem magnetic anisotropy, stopped by an error (12 atoms, 180 k-points, spin-polarised): 39 s on 16 vCPUs (Intel Xeon)."]}}